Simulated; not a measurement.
{"formula": "YAlO3", "space_group": "P6_3/mmc", "property": "relaxed structure and ground state", "method": {"name": "BLYP", "program": "dft", "in_general": "The crystal is relaxed with density functional theory in a plane-wave PAW code, using BLYP, a GGA functional, with spin. DFT starts from a learned potential's guess (PET-MAD or PET-OMat) where that lies near the starting structure, and from the starting structure too where the guess goes far. A few collinear magnetic orders are tried wherever a moment survives, and the relaxation keeps the starting symmetry unless such an order lowers it. All this is at 0 K, for perfectly ordered crystals, without zero-point energy, spin–orbit coupling, a Hubbard U or long-range dispersion forces.", "caveats": ["This hexagonal YAlO₃ follows an early report. A later study finds that compound to hold carbonate."]}, "values": {"volume_Å3_per_atom": 12.29, "density_g_per_cm3": 4.43, "formation_energy_eV_per_atom": -3.426, "band_gap_eV": 3.67, "least_direct_gap_eV": 3.99, "magnetic_order": "none"}, "structure": {"cell": {"a": 3.506, "c": 11.541}, "sites": [["Y", "2a", 0, 0, 0], ["Al", "2c", "1/3", "2/3", 0.25], ["O", "2b", 0, 0, 0.25], ["O", "4f", "1/3", "2/3", 0.0917]], "relaxed_in": "BLYP", "starting_structure": "a calculated one from the Materials Project", "before_relaxation": {"space_group": "P6_3/mmc", "cell": {"a": 3.489, "c": 11.484}, "sites": [["Y", "2a", 0, 0, 0], ["Al", "2c", "1/3", "2/3", 0.25], ["O", "2b", 0, 0, 0.25], ["O", "4f", "1/3", "2/3", 0.0917]]}}, "notes_on_the_results": {"notes": ["Relaxed YAlO₃: space group P6_3/mmc, 10 atoms in the primitive cell, 12.29 Å³ per atom, 4.43 g/cm³", "Neighbours: Y has 8 O (6 at 2.28 and 2 at 2.89 Å). Al has 5 O (2 at 1.83 and 3 at 2.02 Å) [AlO₅ trigonal bipyramid]. O1 has 3 Al at 2.02 Å and 2 Y at 2.89 Å. O2 has 1 Al at 1.83 Å and 3 Y at 2.28 Å. The shortest Y–Y distance is 3.51 Å, Al–Al 3.51 Å and Y–Al 3.52 Å.", "Formation energy: −3.426 eV per atom, from hcp Y (space group P6_3/mmc), fcc Al (space group Fm-3m) and O₂ molecules.", "Magnetism: no moments survive from a start with parallel spins.", "Band gap (BLYP): 3.67 eV, indirect, from K to Γ. The least direct gap is 3.99 eV, at Γ."]}, "run_times": {"this_calculation": ["The learned potential PET-MAD, first guess at the structure, which DFT may not use (10 atoms): 9 s on 4 vCPUs (Intel Xeon).", "BLYP single point, 2 runs (10 atoms): 5 s (98 k-points, spin-polarised) and 7 s (484 k-points) on 4 vCPUs (AMD EPYC).", "BLYP relaxation (10 atoms, 98 k-points, 7 steps): 7 s on 4 vCPUs (Intel Xeon).", "BLYP single point with band energies, 2 runs (10 atoms, 98 k-points): 5 s (bands at 6 k-points) and 9 s (bands at 58 k-points) on 4 vCPUs (AMD EPYC).", "Together these used 2.8 vCPU-minutes."]}}